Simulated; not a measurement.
{"formula": "La2PdAu3Sn2", "space_group": "P3m1", "property": "Mössbauer parameters", "of": {"nucleus": "197Au"}, "method": {"name": "r²SCAN", "program": "dft", "known_error": "Those of linear gold(I) were 11 to 38% too small, and those of square-planar gold(III) up to 1.9 mm/s off, most of all where the measured one is near zero."}, "notes": ["Spin–orbit coupling is left out, which can move the gradients at and beside Au and Sn. In our tests it moved some heavy elements' by next to nothing, and Bi's in Bi₂Se₃ by over half.", "The line was fitted to shifts from −1.47 to +2.45 mm/s, so one outside that range may be further off."], "caution": "Some of these results are doubtful; see the notes after them.", "structure": {"cell": {"a": 4.739, "c": 9.708}, "sites": [["La", "1a", 0, 0, 0], ["La", "1b", "1/3", "2/3", 0.498], ["Pd", "1a", 0, 0, 0.3264], ["Au", "1a", 0, 0, 0.6463], ["Au", "1b", "1/3", "2/3", 0.1664], ["Au", "1b", "1/3", "2/3", 0.8544], ["Sn", "1c", "2/3", "1/3", 0.2653], ["Sn", "1c", "2/3", "1/3", 0.7479]], "relaxed_in": "r²SCAN", "starting_structure": "a calculated one from the Open Quantum Materials Database"}, "values": {"sites": {"Au1": {"isomer_shift_mm_per_s": null, "quadrupole_splitting_mm_per_s": 0.6, "Vzz_1e21_V_per_m2": 5.66, "asymmetry": 0, "Vzz_axis": "along c (towards a neighbouring Pd)"}, "Au2": {"isomer_shift_mm_per_s": null, "quadrupole_splitting_mm_per_s": 0.1, "Vzz_1e21_V_per_m2": 0.95, "asymmetry": 0, "Vzz_axis": "along c (along its bonds to Au and La)"}, "Au3": {"isomer_shift_mm_per_s": null, "quadrupole_splitting_mm_per_s": -0.25, "Vzz_1e21_V_per_m2": -2.36, "asymmetry": 0, "Vzz_axis": "along c (towards a neighbouring Au)"}}}, "ground_state": {"method": "r²SCAN", "program": "dft", "energy_above_hull_meV_per_atom": 51, "magnetic_order": "none"}, "notes_on_the_results": {"notes": ["The parameters are for atoms at rest. Velocities are for the γ ray of 77.3 keV. The splitting has the sign of eQVzz, for the ground level's tabulated quadrupole moment Q of +547 mb (Stone, IAEA, INDC(NDS)-0833, 2021). A site's number counts its element's sites in the structure's order.", "At Au1 the isomer shift comes out as +5.09 mm/s.", "At Au2 the isomer shift comes out as +3.99 mm/s.", "At Au2, a coarser mesh of k-points changes the quadrupole splitting by 0.02 mm/s.", "At Au3 the isomer shift comes out as +4.99 mm/s.", "By Löwdin's projections in the DFT code, Au1's d orbitals hold 9.62 electrons, and dxy + dx²−y² − (dxz + dyz)/2 − dz² is −0.03, with z along the axis of Vzz; Au2's d orbitals hold 9.61 electrons, and dxy + dx²−y² − (dxz + dyz)/2 − dz² is −0.02, with z along the axis of Vzz; Au3's d orbitals hold 9.62 electrons, and dxy + dx²−y² − (dxz + dyz)/2 − dz² is −0.02, with z along the axis of Vzz. These counts move charge from anions to cations, so they compare only between sites with like neighbours, and to about 0.03 electron. A positive imbalance makes Vzz more positive, but uneven p orbitals, which aren't counted, often outweigh it.", "The isomer shift is against a source in Pt, from the density at the nucleus by a straight line that is fitted to the measured shifts of 12 sites. It misses those by nearly a fifth of their range, so the shift isn't given as a value."]}, "run_times": {"this_property": ["r²SCAN single point with electric field gradients (8 atoms, 2,601 k-points): 95 s on 4 vCPUs (Intel Xeon).", "r²SCAN single point with electric field gradients on a coarser k-mesh as a check (8 atoms, 1,125 k-points): 71 s on 4 vCPUs (Intel Xeon).", "r²SCAN single point (8 atoms, 540 k-points): 45 s on 4 vCPUs (AMD EPYC).", "Together these used 14 vCPU-minutes."]}}